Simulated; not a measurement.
{"formula": "Ba4CoNbO8", "space_group": "Cmmm", "property": "surface energy and band edges", "of": {"face": "(0 1 0)", "termination": "O, with Ba2O at 0.13 Å beneath it as cut"}, "method": {"name": "r²SCAN+U (U = 2.3 eV on Co) on a slab", "program": "dft", "known_error": "Magnets with a gap are untested, and on ten faces of other crystals ionisation energies were on average 0.8 eV too low in r²SCAN and 0.4 eV off in HSE06, and up to 1.7 and 1.1 too low. No slab in those tests had a U."}, "notes": ["The slab was started in the crystal's magnetic order, and no other was tried at the face.", "The moments are sizes, for each element's outermost atoms, however deep those lie. Each is within a sphere whose radius is about 0.4 of its atom's shortest bond, so a change in that bond at the face changes the value by that alone.", "The cut breaks 11.9 Ba–O (2.68 to 2.75 Å) bonds per nm², for the two new faces together.", "In the slab's middle, the orbitals that have a U started from the crystal's own filling. Near its faces they went on from a thinner slab's, which had started from that too. The free atoms were slightly shaken. The outer ions' other fillings weren't searched, and one may lie lower.", "The slab is bare and stoichiometric. A learned potential (PET-OMat) chose its cut and starting positions, from which r²SCAN+U relaxed it, with its middle held. A reconstruction may have been missed.", "The remaining notes are on the crystal's structure and ground state.", "In our tests on oxides, the gap in r²SCAN with a U missed measured ones by 0.5 eV on average, and was about as often too wide as too narrow.", "r²SCAN+U can choose the wrong magnetic order, or give one to a crystal that really has none."], "values": {"surface_energy_J_per_m2": 0.47, "ionisation_energy_eV": 3.17, "electron_affinity_eV": 1.4, "gap_at_face_eV": 1.77, "tensile_surface_stress_averaged_over_directions_N_per_m": 1.3, "outer_atoms_move_out_from_slab_middle_A": {"O": -0.02}, "moment_within_spheres_of_topmost_atoms_μB": {"Co": 2.92}, "their_moment_within_spheres_in_the_crystal_μB": {"Co": 2.96}}, "structure": {"cell": {"a": 5.811, "b": 13.151, "c": 5.798}, "sites": [["Ba", "4i", 0, 0.3558, 0], ["Ba", "4j", 0, 0.1421, 0.5], ["Co", "2a", 0, 0, 0], ["Nb", "2c", 0.5, 0, 0.5], ["O", "4i", 0, 0.1466, 0], ["O", "4j", 0, 0.346, 0.5], ["O", "8o", 0.2589, 0, 0.2577]], "relaxed_in": "r²SCAN+U (U = 2.3 eV on Co)", "starting_structure": "a calculated one, made by putting other elements into a structure from the Materials Project or the Crystallography Open Database and relaxing it with the learned potential PET-OMat", "slab": {"atoms": 84, "thickness_A": 19.7, "surface_cell": {"a": 5.81, "b": 11.6, "gamma": 90.0}}}, "ground_state": {"method": "r²SCAN+U", "program": "dft", "energy_above_hull_meV_per_atom": 0, "magnetic_order": "antiferromagnetic", "kind_of_order_is_decided_in_this_method": false}, "notes_on_the_results": {"notes": ["A calculation of the band edges in HSE06 failed."]}, "run_times": {"this_property": ["The learned potential PET-OMat, first guess at the structure, which DFT may not use (28 atoms): 7 s on 4 vCPUs (Intel Xeon).", "The learned potential PET-OMat, screening and relaxations of candidate slabs, 4 runs: from 60 s (at most 96 atoms, 1 face) to 3.8 min (at most 200 atoms, 6 faces) on 16 vCPUs (AMD EPYC), summing to 9.5 min.", "r²SCAN+U relaxation in a fixed cell, 9 runs (spin-polarised): from 70 s (28 atoms, 32 k-points, 7 steps) to 14 min (140 atoms, 6 k-points, cell with vacuum, 6 steps) on 16 vCPUs (Intel Xeon), summing to 43 min.", "r²SCAN+U single point, 2 runs (28 atoms, spin-polarised): 81 s (32 k-points) and 88 s (30 k-points) on 4 vCPUs (Intel Xeon).", "r²SCAN+U single point, 10 runs (spin-polarised): from 35 s (28 atoms, 42 k-points) to 9.6 min (140 atoms, 6 k-points, cell with vacuum) on 16 vCPUs (Intel Xeon), summing to 28 min.", "r²SCAN+U single point with band energies, 3 runs (spin-polarised, cell with vacuum): from 6.0 min (84 atoms, 8 k-points, bands at 22 k-points) to 25 min (140 atoms, 6 k-points, bands at 17 k-points) on 16 vCPUs (Intel Xeon), summing to 40 min.", "r²SCAN+U single point with band energies (28 atoms, 24 k-points, bands at 1 k-point, spin-polarised): 68 s on 4 vCPUs (Intel Xeon).", "HSE06 single point with band energies (28 atoms, 24 k-points, bands at 7 k-points, spin-polarised): 2.1 min on 16 vCPUs (Intel Xeon).", "HSE06 single point, unfinished, 2 runs (56 atoms, spin-polarised, cell with vacuum): 10 h (6 k-points) and 10 h (4 k-points) on 16 vCPUs (Intel Xeon).", "HSE06 single point, with its SCF unconverged (56 atoms, 4 k-points, spin-polarised, cell with vacuum): 23 min on 16 vCPUs (Intel Xeon).", "HSE06 single point, with its SCF unconverged, 2 runs (84 atoms, 2 k-points, spin-polarised, cell with vacuum): 22 to 29 min each on 32 vCPUs (Intel Xeon).", "Together these used 386 vCPU-hours.", "These runs were for 3 cuts of its faces together."]}}